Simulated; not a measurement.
{"step": "CH3NHCH2* → CH3NHCH* + H*", "face": "Cu(111)", "about": "Part of a network of reactions for the thermal atomic layer deposition of Cu on itself. The slab was cut from the crystal at rev-vdW-DF2's lattice (a = 3.608 Å), and is 6.2 Å thick, with its lowest 50% of atoms held. In rev-vdW-DF2's tests of this slab with Cl, CO and an adatom, a finer k-mesh than the energies' moved an energy of adsorption by up to 0.02 eV (1.4%), a wider cell (where the site was the same) by 0.03 eV (2.2%), and more held layers by 0.04 eV (3.0%), where the percentages are of those energies' mean size.", "method": "Plane-wave PAW DFT in our DFT code. rev-vdW-DF2 made the structures and vibrations, from starts that learned potentials proposed, and r²SCAN+rVV10, optB88-vdW and RPBE are single points on those structures. optB88-vdW is close kin to rev-vdW-DF2, so their agreement shows little, and RPBE has no dispersion, so it binds large fragments too weakly. A star marks what is adsorbed. Each fragment is alone in its cell on a clean face, where a film that grows is crowded and rough. Energies are electronic, with no zero-point energy unless they say so. The slab is Cu64, with its lowest 32 atoms held, in a cell of 0.90 nm² by 25 Å, with a dipole correction. Its k-mesh is 2×2 shifted for structures and 4×4 shifted for energies, which are extrapolated from a Gaussian smearing of 0.2 eV. Each energy had a search for lower electronic states. rev-vdW-DF2's also tested for a magnet, and the other methods have spin only where it found one. Wavenumbers are with the slab held still, so by the reduced mass the stretch of a bond to one of its atoms is too low, by up to about half where that atom is much the lighter. Reactants and products are each at their lowest found, and apart, from runs that aren't among those timed here. Atoms count as bonded within 1.22 times the sum of their covalent radii plus 0.1 Å, and hollows of different stacking aren't told apart.", "search": "The learned potential PET-MAD began 18 scans and 40 guesses with the bonds half made, and refined the lowest, which it also tried at 24 other places. Another learned potential climbed from 32 copies of the lowest tops. DFT tried 4 of the lowest paths, and a lower one may exist. Moves between sites and conformers are taken to be faster than the step. One calculator jumped between all these structures, which is the likely cause of any warning on its trajectory's energy.", "known_errors": ["Against 15 barriers of small molecules on Ru, Rh, Ir and NiAl, derived from measurements (three are those of functionals that match molecular beams, one of them RPBE), the mean absolute error was 0.41 eV (46% of the mean size) in rev-vdW-DF2, 0.50 (55%) in r²SCAN+rVV10, 0.35 (39%) in optB88-vdW and 0.16 (18%) in RPBE. On average rev-vdW-DF2 put the 7 from the gas 0.56 eV (77%) too low, the 5 splittings on the surface 0.29 eV (31%) too low and the 3 recombinations 0.28 eV (22%) too high. In rev-vdW-DF2, 29 differences between them of over 0.2 eV (0.87 on average) were 58% off, and 86% had the right sign. So rev-vdW-DF2 missed our pass mark (0.2 eV and 25%, with differences under 50% off and 85% right in sign). RPBE met it. Trends between faces are barely tested. No measured case had a halogen, a precursor or a large ligand, or was on Mo or a silicide.", "A random 162 steps were searched again on PET-MAD alone, about three times as hard and from another seed. In rev-vdW-DF2 its top was over 0.1 eV lower (about 14% of a typical barrier) in 24, and that much higher in 11. Only 10 of the lower ones were converged saddles that lead to the products, and those were at most 0.5 eV lower.", "As a test of the program alone, VASP made r²SCAN+rVV10 single points on the same structures for 1099 steps of smaller fragments without spin. Its barriers differed from our DFT code's by a mean 0.004 eV (0.6% of their mean size), and by at most 0.03."], "outcome": "The top is a saddle that was converged on DFT's forces, with a negative curvature along its mode. DFT relaxations from its two sides gave the structures before and after it. Those could stop at 0.05 eV/Å, so either may be a shelf and no true minimum.", "top_above_the_reactants_eV": {"rev-vdW-DF2": 1.02, "r²SCAN+rVV10": 1.06, "optB88-vdW": 1.09, "RPBE": 0.89, "range": "0.20 eV, 20% of their mean size (0.07 eV without RPBE)"}, "reaction_energy_eV": {"rev-vdW-DF2": 0.45, "r²SCAN+rVV10": 0.43, "optB88-vdW": 0.51, "RPBE": 0.33, "range": "0.18 eV, 42% of their mean size (0.08 eV without RPBE)", "signs": "agree"}, "rates": {"about": "By transition-state theory, at kT/h over the highest in free energy of the top and the two sides, with no tunnelling, diffusion or count of equivalent paths. Where two fragments meet, a constant is per site, and is to be multiplied by both coverages. The adsorbate's atoms vibrate harmonically on a rigid slab, with imaginary modes and those under 50 cm⁻¹ raised to that, which understates the entropy of what is loosely bound.", "°C": [200, 300, 400], "forward": {"rev-vdW-DF2_zero_point_change_to_the_top_eV": -0.18, "rev-vdW-DF2_prefactor_over_the_top_at_300_°C_per_s": "4.1e+13", "log10_rate_constant_per_s": {"rev-vdW-DF2": [4.6, 6.2, 7.4], "r²SCAN+rVV10": [4.2, 5.9, 7.1], "optB88-vdW": [3.9, 5.6, 6.9], "RPBE": [6.0, 7.4, 8.4], "range": [2.1, 1.8, 1.5], "range_without_RPBE": [0.7, 0.6, 0.5]}}, "backward": {"rev-vdW-DF2_zero_point_change_to_the_top_eV": -0.03, "rev-vdW-DF2_prefactor_over_the_top_at_300_°C_per_s": "5.5e+12", "log10_rate_constant_per_s": {"rev-vdW-DF2": [6.9, 8.0, 8.7], "r²SCAN+rVV10": [6.3, 7.5, 8.3], "optB88-vdW": [6.8, 7.9, 8.6], "RPBE": [7.0, 8.0, 8.8], "range": [0.7, 0.5, 0.5], "range_without_RPBE": [0.6, 0.5, 0.4]}}}, "in_rev-vdW-DF2": {"apart": {"CH3NHCH2*": "C to 1 Cu; N to 1 Cu", "CH3NHCH*": "C to 2 Cu", "H*": "H to 3 Cu"}, "along_the_path": {"before": {"eV_against_the_top_on_the_structures_mesh": -1.02, "parting_C1–H2_Å": 1.1, "bonded": "C to 1 Cu; N to 1 Cu"}, "top": {"eV_against_the_top_on_the_structures_mesh": 0.0, "parting_C1–H2_Å": 1.58, "bonded": "C to 2 Cu; H to 1 Cu"}, "after": {"eV_against_the_top_on_the_structures_mesh": -0.58, "parting_C1–H2_Å": 2.94, "bonded": "C to 2 Cu; H to 3 Cu"}}, "at_the_top": {"bonds_to_the_slab_Å": {"C1–Cu(s)": [2.08, 2.11], "H2–Cu(s)": [1.63]}, "own_bonds_Å": {"C1–H3": 1.1, "C1–N4": 1.37, "N4–H5": 1.02, "N4–C6": 1.45, "C6–H7": 1.1, "C6–H8": 1.1, "C6–H9": 1.11}, "bader_charge_e": -0.2, "bader_charges_e": {"C1": 0.18, "H2": -0.13, "H3": 0.03, "N4": -1.06, "H5": 0.37, "C6": 0.35, "H7": 0.02, "H8": 0.02, "H9": 0.01}, "work_function_eV": {"clean": 5.02, "with_it": 3.98}, "d_band_centre_of_the_bonded_atoms_when_clean_eV": -2.44, "largest_move_of_a_slab_atom_Å": 0.16, "wavenumbers_cm-1": "888i 57 64 108 139 173 201 229 563 600 664 943 986 1089 1115 1243 1291 1404 1430 1434 1444 1475 2892 2943 2987 3034 3368", "structure_Å": "C1 0.00 0.00 1.76; H2 0.17 1.52 1.38; H3 -0.95 0.28 2.23; N4 0.88 -0.41 2.73; H5 1.80 -0.72 2.40; C6 0.82 0.10 4.08; H7 -0.22 0.05 4.45; H8 1.46 -0.51 4.74; H9 1.16 1.15 4.13; Cu(s) -0.38 -1.27 0.15; Cu(s) 0.87 0.90 0.06"}}, "run_times": ["a search for a fragment's poses with the learned potential PET-MAD (73 atoms): 296 s on 16 vCPUs (AMD EPYC).", "a search for a step's saddles with the learned potential PET-MAD (73 atoms): 690 s on 16 vCPUs (AMD EPYC).", "rev-vdW-DF2 search for a saddle and its ends in our DFT code, with the learned potential PET-MAD choosing the steps, 2 runs (73 atoms): 702 to 829 s each on 16 vCPUs (AMD EPYC).", "rev-vdW-DF2 relaxation of a slab in our DFT code (64 atoms): 33 s on 16 vCPUs (AMD EPYC).", "rev-vdW-DF2 single point on a slab in our DFT code, with a search for lower electronic states, 3 runs (64 to 73 atoms): 22 to 464 s each on 16 vCPUs (AMD EPYC).", "r²SCAN+rVV10 single point on a slab in our DFT code, with a search for lower electronic states, 2 runs (64 to 73 atoms): 210 to 245 s each on 16 vCPUs (AMD EPYC).", "optB88-vdW single point on a slab in our DFT code, with a search for lower electronic states, 2 runs (64 to 73 atoms): 73 to 183 s each on 16 vCPUs (Intel Xeon).", "RPBE single point on a slab in our DFT code, with a search for lower electronic states, 2 runs (64 to 73 atoms): 47 to 50 s each on 16 vCPUs (AMD EPYC).", "searches for saddles and their ends with a learned potential, and not DFT (73 atoms): 16 s on one shared H100.", "rev-vdW-DF2 force constants of an adsorbate by finite differences in our DFT code, 2 runs (73 atoms): 256 to 418 s each on 16 vCPUs (AMD EPYC)."]}